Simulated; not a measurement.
{"formula": "Sc4SeS5", "space_group": "C2/m", "property": "point defect", "of": {"defect": "Mg on Sc's site", "site": ["Sc", "4i", 0.495, 0, 0.7297]}, "method": {"name": "r²SCAN supercell at one k-point, searched from several starting structures in PBEsol, corrected for its size, and set against HSE06's band edges", "program": "VASP 6.6.1, with our DFT code for the band edges and the permittivity, and pydefect 0.10.1 for the correction", "known_error": "Twenty-four acceptors' levels were 0.26 eV from measured ones on average, and mostly too deep, and localised holes were up to 0.8 eV too deep; formation energies were 0.5 eV off for Schottky and Frenkel pairs, nearly all in halides, and a like calculation of neutral oxygen vacancies was 0.8 eV off."}, "notes": ["Only the nearest neighbours are listed, so longer bonds may be left out."], "caution": "Some of these results are doubtful; see the notes after them.", "values": {"host_band_gap_eV": 0.99, "stable_charges": [0, -1], "further_charges_may_be_stable": true, "transition_levels": [{"charges": "0/-1", "above_valence_band_eV": 0.3, "below_conduction_band_eV": 0.69, "kind": "hole localised at the defect"}], "formation_energy_with_fermi_level_at_valence_band_top_eV": {"+1": 1.12, "0": 0.82, "-1": 1.12}, "formation_energy_with_fermi_level_in_mid_gap_eV": 0.63, "growth_for_these_energies": {"favours_the_defect": "most", "chemical_potentials_from_elements_at_0_K_eV": {"Mg": -3.07, "Sc": -4.92}, "in_equilibrium_with": ["the phases into which the crystal would decompose, in its place", "elemental Se", "solid Sc₂S₃ from the Materials Project", "solid Sc₂Se₃ from the Materials Project", "solid MgSc₂S₄ from the Materials Project"]}, "unpaired_electrons": {"0": 1, "-1": 0}, "capture_of_a_carrier": {"charge_before": 0, "captures": "electron", "zero_phonon_line_eV": 0.69, "relaxation_energy_eV": 0.53, "mean_phonon_energy_meV": 30, "huang_rhys_factor": 17.5, "classical_barrier_to_nonradiative_capture_eV": 0.01, "emission_peak_if_radiative_eV": null, "emission_width_at_300_K_eV": null}}, "structure": {"cell": {"a": 16.132, "b": 3.732, "c": 7.65, "beta": 105.49}, "sites": [["Sc", "4i", 0.1809, 0, 0.1175], ["Sc", "4i", 0.495, 0, 0.7297], ["Se", "2a", 0, 0, 0], ["S", "2c", 0, 0, 0.5], ["S", "4i", 0.3386, 0, 0.1343], ["S", "4i", 0.3379, 0, 0.674]], "relaxed_in": "r²SCAN", "starting_structure": "a calculated one from the Alexandria database"}, "ground_state": {"method": "r²SCAN", "program": "our DFT code", "energy_above_hull_meV_per_atom": 95, "magnetic_order": "none"}, "notes_on_the_results": {"notes": ["Charges from +1 to −1 were calculated, in a supercell of 50 atoms whose images lie 9.8 Å apart. There, at one mean-value k-point, away from Γ, VASP relaxed eleven defect structures with PBEsol, and then, with r²SCAN, the best at each charge that the defect held. A relaxation stops, often at its first step in the second functional, once it is predicted to gain under 4 meV more in the first or 8 meV in the second, and that gain is counted. One that runs out of steps may have up to 50 meV left. The size correction (after Kumagai and Oba) uses a static permittivity of 14 to 21 by axis, from our DFT code's perturbation theory with r²SCAN. That functional gives this crystal a direct gap of only 0.44 eV, so the permittivity is a rough one, from a coarse k-mesh that avoids the points of high symmetry. Of two sites it is on the one that is lowest at a charge of −1, by 0.59 eV in PBEsol. Its other charges were started only there, and on another site its levels may differ.", "Aligned by the mean electrostatic potential, HSE06's valence-band top lies 0.28 eV below r²SCAN's, and its conduction-band bottom 0.27 eV above r²SCAN's, whose gap is 0.45 eV with the supercell's settings. Unless it is said below, a deep level stays put while those edges move, so its depth changes by that edge's shift.", "At the level (0/−1) the hole is localised on a single S (one with 1 Mg and 2 Sc neighbours). Its energy is taken from the orbital that it empties, in the distorted cell with that orbital filled, since r²SCAN would spread it out, and moves with the valence-band top from r²SCAN to HSE06. It isn't known whether the defect can turn positive, since no starting structure put a second hole into the first one's distortion.", "At a charge of −1, it has 4 S at 2.48 to 2.61 Å and 2 Se at 2.84 Å, where Sc had 4 S at 2.46 to 2.61 Å and 2 Se at 2.77 Å. At a charge of 0 the defect has the localised hole. 49% of its orbital is on one S, with 16% on another S nearby. The first S's 2 bonds to Sc, of 2.48 Å, lengthen by 0.08 Å, and its bond to Mg, of 2.48 Å, lengthens by 0.04 Å.", "At a charge of +1 it or the atoms near it can rearrange, but the best such structure that was found misses being stable by 0.30 eV where it comes nearest: it has 4 S at 2.37 to 2.56 Å and 2 Se at 2.67 to 2.95 Å, where Sc had 4 S at 2.46 to 2.61 Å and 2 Se at 2.77 Å, and lies 0.4 Å off the site, and one S atom has moved 1.3 Å off its site, and two S have formed a bond of 2.12 Å.", "These energies put the crystal 95 meV per atom above its competing phases of other formulas, so it is taken as level with them, which narrows the chemical potentials' range or fixes them.", "At a charge of 0 the defect can capture an electron from the conduction-band bottom, which frees 0.69 eV. The atoms then move, by 2.4 amu^½ Å in mass-weighted distance, and give 0.53 eV to phonons, so the emission peaks at 0.15 eV. Of that relaxation, 0.16 eV is the correction for the cell's size, mostly for the ions' polarisation beyond it. The motion and its forces are only those within the cell. By the forces that set off that motion, the phonons' mean energy is 30 meV, and so the Huang–Rhys factor is 17. That makes the band 0.30 eV wide at half its height in the cold, and 0.41 eV at 300 K. The two states' parabolas cross 0.01 eV up, which is the classical barrier to capture without light. Any error in HSE06's gap passes into these energies. Stiff modes rule the phonons' mean energy, so the Huang–Rhys factor is a lower bound. By these energies so much of what the capture frees goes to phonons that it would hardly give light, so its peak and width are only for information. In our tests in GaN, this method's emission peaks were 0.15 to 0.9 eV too low.", "Whether the perfect crystal traps a hole as deeply isn't known.", "No growth is in equilibrium with so unstable a crystal. Its own atoms' chemical potentials are on average 0.10 eV higher than those that are used, and one element's may be many times that, which would shift the formation energies, but not the levels.", "The remaining notes are on the crystal's structure and ground state.", "In r²SCAN, a gap as narrow as this crystal's is often half the real one, or less."]}, "run_times": {"this_property": ["Our DFT code, r²SCAN single point (10 atoms, 36 k-points): 7 s on 4 vCPUs (AMD EPYC).", "Our DFT code, HSE06 single point with band energies (10 atoms, 80 k-points, bands at 2 k-points): 2.3 min on 16 vCPUs (AMD EPYC).", "Our DFT code, r²SCAN single point with band energies (10 atoms, 96 k-points, bands at 4 k-points): 12 s on 4 vCPUs (AMD EPYC).", "Our DFT code, r²SCAN DFPT permittivity and Born charges with their ground state (10 atoms, 36 k-points): 82 s on 16 vCPUs (AMD EPYC).", "Our DFT code, r²SCAN DFPT Γ-point phonons with their ground state (10 atoms, 36 k-points): 5.0 min on 16 vCPUs (AMD EPYC).", "pydefect, finite-size charge corrections, 19 runs: 2 to 3 s each on 4 vCPUs (AMD EPYC), summing to 51 s.", "Its runs, timed or not, include those on the perfect crystal, and any on an element, but not those behind its hull of competing phases."]}}